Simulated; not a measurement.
{"formula": "YF3", "space_group": "P-3c1", "property": "point defect", "of": {"defect": "interstitial Y"}, "method": {"name": "HSE06 supercell at one k-point, with the atoms held where r²SCAN left them after a search in PBEsol, and corrected for its size", "program": "VASP 6.6.1, with our DFT code for the band gap and the permittivities, and pydefect 0.10.1 for the correction", "known_error": "This sort of defect wasn't checked systematically, but donors' levels deeper than 0.1 eV were 0.3 eV from measured ones on average, and anion vacancies' 0.5 eV."}, "notes": ["Charges from +3 to −1 were calculated, in a supercell of 72 atoms whose images lie 9.7 Å apart. There, at one mean-value k-point, away from Γ, VASP relaxed 17 defect structures with PBEsol, and then, with r²SCAN, the best at each charge that the defect held. A relaxation stops, often at its first step in the second functional, once it is predicted to gain under 4 meV more in the first or 8 meV in the second, and that gain is counted. One that runs out of steps may have up to 50 meV left. The size correction (after Kumagai and Oba) uses a static permittivity of 12.5 to 14.4 by axis.", "Each charge's spin was chosen at a k-point that splits degenerate levels, and in PBEsol unless another came close there, so a higher one may be the true one. Only its likeliest places were calculated, so a lower one may have been missed. Only the nearest neighbours are listed, so longer bonds may be left out.", "The remaining notes are on the crystal's structure and ground state.", "A real form can lie above another if it is made at high pressure or temperature. DFT can also misrank two forms, as r²SCAN puts rutile above anatase, and hcp Co above bcc.", "The gap of a halide in r²SCAN is typically 25 to 35% too narrow, by our tests."], "caution": "Some of these results are doubtful; see the notes after them.", "values": {"host_band_gap_eV": 10.02, "stable_charges": [3, 2, 1, 0, -1], "transition_levels": [{"charges": "+3/+2", "above_valence_band_eV": 7.11, "below_conduction_band_eV": 2.91}, {"charges": "+2/+1", "above_valence_band_eV": 7.48, "below_conduction_band_eV": 2.53}, {"charges": "+1/0", "above_valence_band_eV": 8.45, "below_conduction_band_eV": 1.57}, {"charges": "0/-1", "above_valence_band_eV": 8.62, "below_conduction_band_eV": 1.4}]}, "structure": {"cell": {"a": 6.765, "c": 6.95}, "sites": [["Y", "6f", 0.3458, 0, 0.25], ["F", "2a", 0, 0, 0.25], ["F", "4d", "1/3", "2/3", 0.1822], ["F", "12g", 0.0675, 0.3742, 0.9211]], "relaxed_in": "r²SCAN", "starting_structure": "a calculated one from the Materials Project"}, "ground_state": {"method": "r²SCAN", "program": "our DFT code", "energy_above_hull_meV_per_atom": 27, "magnetic_order": "none"}, "notes_on_the_results": {"notes": ["VASP then ran HSE06 on five of the defect's structures and on the perfect cell, with the atoms held. Those are the states that were stable in r²SCAN or might become so, and the hybrid hasn't tested any other charge. The valence-band top is the perfect cell's highest level, moved by r²SCAN's step from its k-point to the true top, and the gap of 10.0 eV is HSE06's by our DFT code.", "As the Fermi level rises through the gap, the defect's charge goes from +3 to +2, then +1, then 0, then −1. (+3/+2) lies 7.11 eV above the valence-band top and 2.91 eV below the conduction-band bottom. (+2/+1) lies 7.48 eV above the valence-band top and 2.53 eV below the conduction-band bottom. (+1/0) lies 8.45 eV above the valence-band top and 1.57 eV below the conduction-band bottom. (0/−1) lies 8.62 eV above the valence-band top and 1.40 eV below the conduction-band bottom.", "Counting from the valence-band top, the study from r²SCAN's energies, in the same gap, has (+3/+2) at 6.94 eV; (+2/+1) at 7.29 eV; (+1/0) at 8.25 eV; (0/−1) at 8.47 eV.", "At a charge of +3, it has 8 F at 2.13 to 2.23 Å. At a charge of +2, with one unpaired electron and 60% of the atoms' spin on one Y, it has 8 F at 2.19 to 2.31 Å. At a charge of +1, with two unpaired electrons and 56% of the atoms' spin on one Y, it has 8 F at 2.26 to 2.35 Å. At a charge of 0, with one unpaired electron and 39% of the atoms' spin on one Y, it has 8 F at 2.30 to 2.39 Å. At a charge of −1, it has 8 F at 2.34 to 2.42 Å.", "At a charge of +3, +1 and −1 at least one starting structure didn't settle, or rearranged the whole cell, and is left out.", "The charge 0 is stable by only 0.08 eV, which is within this method's error, so it may not be stable at all. HSE06 often makes so wide a gap too narrow, by a few tenths of an eV or, in the widest, by over 2 eV, so levels may lie further from one edge or both than is given, and one just inside the true gap may be missed.", "The remaining notes are on the crystal's structure and ground state.", "The crystal lies 27 meV per atom above another structure of this formula, a measured one (COD 4124705) in space group Pnma."]}, "run_times": {"this_property": ["Our DFT code, r²SCAN single point (24 atoms, 48 k-points): 8 s on 4 vCPUs (Intel Xeon 6975P-C).", "Our DFT code, HSE06 single point (24 atoms, 18 k-points): 24 s on 16 vCPUs (AMD EPYC).", "Our DFT code, r²SCAN single point with band energies (24 atoms, 5×5×5 k-mesh, bands at 4 k-points): 8 s on 4 vCPUs (AMD EPYC 9R45).", "Our DFT code, r²SCAN DFPT Γ-point phonons, permittivity and Born charges with their ground state (24 atoms, 48 k-points, further k-points of its own for the field's response): 49 s on 16 vCPUs (AMD EPYC).", "pydefect, finite-size charge corrections, 24 runs: 2 to 3 s each on 4 vCPUs (AMD EPYC), summing to 62 s.", "Its runs, timed or not, include those on the perfect crystal, and the semilocal search for the defect's structures."]}}